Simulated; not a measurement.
{"film": "amorphous In–Ga–Zn oxide (In:Ga:Zn = 4:1:1)", "defect": "an added water molecule", "series": "Water molecules in amorphous In–Ga–Zn oxide (In:Ga:Zn = 4:1:1), from site to site", "method": "Plane-wave PAW DFT in our DFT code, at the one k-point (¼, ¼, ¼) and at the film's own fixed lattice. r²SCAN found the structures, with the middle of a smooth cutoff at 330 eV in the searches and then at 540 eV. HSE06, DD-PBE0 and HISS are single points at those structures, at 510 eV. DD-PBE0 has 1/ε∞ = 0.257 of exact exchange, by the film's calculated ε∞, and HISS is a double range-separated hybrid. An even number of electrons was relaxed without spin, and then tested for a lower magnetic state in r²SCAN, but not in the hybrids. \"HSE06, relaxed\" is no single point, but has each structure converged again in HSE06. At each charge DFT relaxed starting structures about the site. Where a first round of those gave a form of the wanted sort, with an even number of electrons, a learned potential proposed more. The lowest form of that sort was taken, which needn't be the lowest in the cell. Where hops were searched, it then settled, step by step, into any lower minimum that it reaches with its charge kept, either over less than 0.2 eV or, if that minimum is no hop away, by a way no higher than its lowest hop. The film wasn't annealed about it. Only the neutral molecule was searched, whole or split into two hydroxyls. For those, each H in turn was also tried on every O within 6 Å of the chosen one, so they needn't be neighbours. The first starts lay within about 3.5 Å of the chosen O, and were followed wherever they relaxed to. No dispersion correction was added, which would lower a molecule's energy in the film. Its turning and rattling are treated as harmonic vibrations, which is crude in a wide void. A formation energy counts from the free molecule at rest. The edges are from a 2×2×2 mesh through Γ. Electrons that spread over more than a quarter of the atoms are the band's, and give no value. Atoms' charges and spins, lengths and harmonic wavenumbers are r²SCAN's, the last with all but the defect's own atoms held. A free energy adds the ideal gases, those atoms' modes and an O₂'s spin states, less the chosen O's three modes for each O of the film that those atoms include or replace, and no other change in the film's vibrations or edges. To see whether the glass itself had relaxed, each of r²SCAN's forms was undone and relaxed, which can miss a gain. A form one hop away wasn't, and may include one. It's the end of a hop that was recorded, and others may end lower. In, Ga and Zn count as bonded to O, F or N within 2.65, 2.35 and 2.5 Å, and to Cl within 0.35 more. Two anions are bonded within 2.1 Å, or 2.3 with Cl. A metal's count of O leaves out an added O₂. Its bond to O is broken or made if it passes that length by 0.15 Å on both sides. Coordinates are in Å from the middle of the defect's anions, or from the O that has most of a lone hole, as are a form's distances to the chosen site and to other forms. The film's change leaves out any atom that is added or taken out, with its bonds.", "film's_making": "The film is modelled by 7 cubic, periodic and stoichiometric cells of 174 atoms, with no surface and no hydrogen of their own. A learned potential cooled each from a melt, at 10 K/ps from 1,900 to 700 K, at no pressure. 1 more of this film's cells was dropped for beginning to crystallise. r²SCAN relaxed the cells to zero pressure, though a cube keeps a shear stress of about 1 GPa, and aged them: it put a vacancy (neutral, and +2) or a proton at each O, or a hydride beside each metal atom, relaxed, undid that and relaxed again, and kept any form that was over 0.04 eV lower with no O–O or metal–metal bond. A wider search can still find lower ones. A sputtered or ALD film isn't made so, and its structure may differ.", "known_errors": "At 30 sites of ten such defects in three compositions, r²SCAN's search was repeated with up to twice the starts and other random shakes. Of their 55 forms, 51 kept their energy within 0.05 eV. The other four differed by 0.3 to 0.5 eV (20 to 35% of r²SCAN's mean gap), two each way, so a search can miss a lower form. In cells four times as large, relaxed again in r²SCAN at the lower cutoff and with no new search, 55 formation energies moved by 0.13 eV, and 39 levels by 0.12 (root mean squares; both about 9% of that gap). Those of charged added O, of two holes and of two trapped electrons moved by up to 0.5. At the same structures, 16 r²SCAN levels differed in VASP by 0.04 eV, and 47 formation energies by 0.08 (root mean squares; 3 and 6% of that gap).", "lab_check": "No energy or level of this defect in an amorphous film was compared with a measurement, so those and their trends with composition are unchecked. In crystals, the enthalpies of making Zn(OH)₂, GaOOH and In(OH)₃ from their metals' oxides and water vapour were compared with measured ones, at 298 K and with r²SCAN's harmonic modes. HSE06's were 20% off (0.14 eV for each H₂O; a root mean square), within our bar of 0.2 eV, DD-PBE0's 19%, HISS's 18% and r²SCAN's 6%. HSE06's changes between metals were off by 97% of the measured changes (0.2 eV), which misses our bar of 50%, mostly as it binds GaOOH's water too weakly. The other hybrids' were about as far off, and r²SCAN's by 25%.", "cell": {"atoms": "In48 Ga12 Zn12 O102", "side_Å": 13.23, "film's_density_g/cm³": 6.37}, "site": "cell 2, site 165, an O that was chosen beside its cell's widest void", "cell's_gap_eV": {"r²SCAN": 1.15, "HSE06": 2.21, "DD-PBE0": 2.96, "HISS": 3.09, "HSE06, relaxed": 2.27}, "charges": [{"charge": "0", "starting_structures": "171", "it_is": "two hydroxyls", "its_anions": [{"atom": "O", "its_metals_(and_how_many_O_each_has)": "Zn at 2.08 Å (5 O), In at 2.26 Å (6 O), In at 2.26 Å (6 O)", "Bader_charge_e": -1.25}, {"atom": "O", "its_metals_(and_how_many_O_each_has)": "In at 2.09 Å (5 O), In at 2.17 Å (6 O)", "Bader_charge_e": -1.26}], "hydrogen": [{"nearest_O_Å": 0.969, "next_O_Å": 2.72, "between_those_O_Å": 3.25, "nearest_O's_metals": "Zn at 2.08 Å (5 O), In at 2.26 Å (6 O), In at 2.26 Å (6 O)", "other_H_Å": 3.46, "Bader_charge_e": 0.59}, {"nearest_O_Å": 0.97, "next_O_Å": 2.07, "between_those_O_Å": 2.69, "nearest_O's_metals": "In at 2.09 Å (5 O), In at 2.17 Å (6 O)", "other_H_Å": 3.46, "Bader_charge_e": 0.58}], "from_the_chosen_site_Å": 1.69, "film's_change": {"furthest_move": "O by 0.58 Å", "move_over_0.5_Å": "1 O", "bonds_broken": "1 In–O"}, "atoms_within_3.5_Å_xyz": "H 0.72 0.47 1.48; H -0.60 -0.51 -1.56; O -1.75 0.07 0.16; O 1.24 0.39 -1.78; Zn -1.29 1.82 -0.41; O 1.19 0.62 2.32; O -1.19 -0.62 -2.32; O 0.36 2.66 -0.08; Zn 1.64 -1.53 -1.68; Ga 1.76 2.02 -1.09; O 0.78 -2.94 -0.62; In -2.95 -0.97 -1.24; In -2.81 -0.03 1.91", "its_own_atoms'_wavenumbers_cm⁻¹": [3702, 3635, 1027, 858, 662, 633, 561, 373, 332, 290, 282, 187], "formation_energy_eV": {"r²SCAN": -1.03, "HSE06": -0.79, "DD-PBE0": -0.83, "HISS": -1.16, "HSE06, relaxed": -0.78}, "to_add_for_a_free_energy_eV": {"against": "0.01 bar of H₂O", "100 °C": 0.83}, "lowest_form_of_the_other_sort": {"it_is": "a whole molecule", "its_anions": [{"atom": "O", "its_metals_(and_how_many_O_each_has)": "Zn at 2.06 Å (5 O)", "Bader_charge_e": -1.29}], "hydrogen": [{"nearest_O_Å": 1.01, "next_O_Å": 1.56, "between_those_O_Å": 2.55, "nearest_O's_metals": "Zn at 2.06 Å (5 O)", "other_H_Å": 1.587, "Bader_charge_e": 0.63}, {"nearest_O_Å": 1.001, "next_O_Å": 1.58, "between_those_O_Å": 2.57, "nearest_O's_metals": "Zn at 2.06 Å (5 O)", "other_H_Å": 1.587, "Bader_charge_e": 0.63}], "from_the_chosen_site_Å": 2.5, "film's_change": {"furthest_move": "O by 0.54 Å", "move_over_0.5_Å": "1 O", "bonds_broken": "1 Ga–O", "bonds_made": "1 In–O"}, "atoms_within_3.5_Å_xyz": "O 0.00 0.00 0.00; H -0.95 0.24 -0.19; H 0.32 0.72 0.63; Zn 0.81 -0.40 -1.85; O 0.82 1.51 1.88; O -2.37 0.84 -0.55; O 0.54 -2.32 -1.15; O 0.03 1.61 -2.26; O 2.27 -1.28 1.07; Zn 1.47 -0.23 2.50; Ga 1.27 -2.69 0.54; Zn -1.71 2.56 -1.25; O -2.76 -1.06 1.69", "its_own_atoms'_wavenumbers_cm⁻¹": [2994, 2812, 1704, 996, 968, 841, 386, 304, 207], "formation_energy_eV": {"r²SCAN": -0.62, "HSE06": -0.35, "DD-PBE0": -0.37, "HISS": -0.47, "HSE06, relaxed": -0.35}, "to_add_for_a_free_energy_eV": {"against": "0.01 bar of H₂O", "100 °C": 0.85}}}], "two_hydroxyls_over_the_whole_molecule_eV": {"r²SCAN": -0.41, "HSE06": -0.44, "DD-PBE0": -0.46, "HISS": -0.68, "HSE06, relaxed": -0.43}, "note_on_the_runs": "A run of rough relaxations has up to four, with the time of all and the steps of the longest.", "run_times": ["rough r²SCAN relaxations of a search, in our DFT code, 46 runs (174 to 177 atoms): 262 to 4,904 s each on 4 vCPUs (AMD EPYC, Intel Xeon).", "relaxations with a learned potential, and not DFT (177 atoms): 9 s on one shared H100.", "r²SCAN relaxation and single point, in our DFT code, 4 runs (174 to 177 atoms): 250 to 1,044 s each on 8 vCPUs (AMD EPYC, Intel Xeon).", "single points in HSE06, DD-PBE0, HISS, with the search for lower states, in our DFT code, 2 runs (177 atoms): 50 to 70 s each on one H100.", "HSE06 relaxation and single point, in our DFT code, 2 runs (177 atoms): 26 to 31 s each on one H100.", "r²SCAN force constants by finite differences, in our DFT code, 3 runs (174 to 177 atoms): 295 to 1,594 s each on 8 vCPUs (Intel Xeon).", "the molecule H₂O in each method, with its modes, in our DFT code (3 atoms): 562 s on 8 vCPUs (Intel Xeon).", "rough r²SCAN relaxations of a search, in our DFT code (174 atoms): 57 s on 8 vCPUs (AMD EPYC).", "single points in HSE06, DD-PBE0, HISS, with the search for lower states, in our DFT code (174 atoms): 53 s on one H200.", "HSE06 relaxation and single point, in our DFT code (174 atoms): 22 s on one H200.", "single points in r²SCAN, HSE06, DD-PBE0, HISS, with the search for lower states, in our DFT code (174 atoms): 131 s on one H200.", "single points in HSE06, with the search for lower states, in our DFT code (174 atoms): 41 s on one H200."]}